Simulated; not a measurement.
{"formula": "Cr4RhIr3", "space_group": "Pmma", "property": "magnetic ground state among collinear orders", "method": {"name": "r²SCAN", "program": "dft", "known_error": "On metals of V to Ni other than oxides and halides in our tests, it told rightly whether a magnet has a net moment or is an antiferromagnet in 82 of 96, made strong magnets' net moments 14% too large on average, and gave moments to 13 of 22 that have no magnetic order. Its competing phases and elements may have used any of our builds. Put on one zero, their energies agreed within 0.13 meV per atom in nine of ten, but about one magnetic run in fifty ended in another state."}, "notes": ["The moments are spins alone, and a site's is that within a sphere whose radius is about 0.4 of its atom's shortest bond.", "A label such as Cr1 counts that element's sites, in the structure's order.", "The values with spin–orbit coupling rest on a further run, with no atom moved and the spins started along c. All the others leave it out.", "r²SCAN puts the magnetic metals Cr, Fe and Co too low in energy beside many of their compounds, so one that has been made can seem unstable, most of all where that element is among its competing phases.", "Plain r²SCAN's moments in the antiferromagnetic metals that we tested were about right where the measured ones are large, but 1 to 2 μB too high where those are about 2 μB or less. Plain r²SCAN also gives moments, small or large, to many metals that have no magnetic order.", "r²SCAN's large moments on Cr made several metals' volumes over 5% too large in our tests."], "caution": "Some of these results are doubtful; see the notes after them.", "structure": {"cell": {"a": 8.653, "b": 5.469, "c": 4.599}, "sites": [["Cr", "4g", 0, 0.2505, 0], ["Cr", "4k", 0.25, 0.2504, 0.351], ["Rh", "2c", 0, 0, 0.5], ["Ir", "2d", 0, 0.5, 0.5], ["Ir", "2e", 0.25, 0, 0.8591], ["Ir", "2f", 0.25, 0.5, 0.8547]], "relaxed_in": "r²SCAN", "starting_structure": "a calculated one from the Alexandria database"}, "values": {"magnetic_order": "antiferromagnetic", "kind_of_order_is_decided_in_this_method": true, "net_moment_μB_per_formula_unit": 0.0, "site_moments_μB": {"Cr1": [2.59, -2.59], "Cr2": [2.74, -2.74]}, "with_spin_orbit": {"sizes_of_spin_moments_μB": {"Cr": {"from": 2.57, "to": 2.72}}}, "without_it_on_the_same_k_points": {"sizes_of_spin_moments_μB": {"Cr": {"from": 2.59, "to": 2.74}}}, "list_of_orders": [{"order": "the ground state's order (spins opposed in all of the Cr1–Cr2 pairs at 2.72 Å and all of the Cr1–Cr1 pairs at 2.75 Å)", "energy_meV_per_magnetic_atom": -70}, {"order": "spins opposed in half of the Cr1–Cr2 pairs at 2.72 Å, all of the Cr1–Cr1 pairs at 2.75 Å and all of the Cr2–Cr2 pairs at 4.51 Å", "energy_meV_per_magnetic_atom": -64}, {"order": "spins opposed in half of the Cr1–Cr2 pairs at 2.72 Å, all of the Cr1–Cr1 pairs at 2.75 Å and none of the Cr2–Cr2 pairs at 4.51 Å", "energy_meV_per_magnetic_atom": -11.7}, {"order": "spins opposed in all of the Cr1–Cr2 pairs at 2.72 Å and none of the Cr1–Cr1 pairs at 2.75 Å", "energy_meV_per_magnetic_atom": 0}]}, "ground_state": {"method": "r²SCAN", "program": "dft", "energy_above_hull_meV_per_atom": 22}, "notes_on_the_results": {"notes": ["By their coarse meshes of k-points, the list's energies can be several meV off.", "Spins are opposed in all of the Cr1–Cr2 pairs at 2.70 Å and in all of the Cr1–Cr1 pairs at 2.73 Å.", "This is the lowest state found from 58 collinear starts. The list's distances and energies, per Cr, are from rougher runs with fewer k-points, on the structure relaxed from parallel spins. With the two compared states relaxed and with the full k-points, this state lies 78 meV per Cr below the state that parallel spins led to. Some spins of a parallel start turned over by themselves, so there is no relaxed parallel state to compare with. The list leaves out further states, from +9.6 up."]}}